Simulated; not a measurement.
{"formula": "CaNb2O6", "space_group": "P-31m", "property": "point defect", "of": {"defect": "O vacancy"}, "method": {"name": "r²SCAN supercell at one k-point, searched from several starting structures in PBEsol, corrected for its size, and set against HSE06's band edges", "program": "VASP 6.6.1, with our DFT code for the band edges and the permittivity, and pydefect 0.10.1 for the correction", "known_error": "Seven anion vacancies' levels were 0.6 eV from measured ones on average; formation energies were 0.5 eV off for Schottky and Frenkel pairs, nearly all in halides, and a like calculation of neutral oxygen vacancies was 0.8 eV off."}, "notes": ["Charges from +2 to 0 were calculated, in a supercell of 72 atoms whose images lie 9.9 Å apart. There, at one mean-value k-point, away from Γ, VASP relaxed six defect structures with PBEsol, and then, with r²SCAN, the best at each charge that the defect held. A relaxation stops, often at its first step in the second functional, once it is predicted to gain under 4 meV more in the first or 8 meV in the second, and that gain is counted. One that runs out of steps may have up to 50 meV left. The size correction (after Kumagai and Oba) uses a static permittivity of 9 to 40 by axis.", "The remaining notes are on the crystal's structure and ground state.", "In a wide-gap oxide of Ti, V, Nb, Ta, Mo or W, the gap in r²SCAN is typically 0 to 15% below the measured edge of absorption, by our tests."], "caution": "Some of these results are doubtful; see the notes after them.", "values": {"stable_charges": null, "transition_levels": null, "formation_energy_with_fermi_level_at_valence_band_top_eV": null, "formation_energy_with_fermi_level_in_mid_gap_eV": null}, "structure": {"cell": {"a": 5.276, "c": 4.953}, "sites": [["Ca", "1a", 0, 0, 0], ["Nb", "2d", "1/3", "2/3", 0.5], ["O", "6k", 0.3695, 0, 0.283]], "relaxed_in": "r²SCAN", "starting_structure": "a calculated one from the Open Quantum Materials Database"}, "ground_state": {"method": "r²SCAN", "program": "our DFT code", "energy_above_hull_meV_per_atom": 47, "magnetic_order": "none"}, "notes_on_the_results": {"notes": ["The band edges are HSE06's, by our DFT code, 5.2 eV apart. Aligned by the mean electrostatic potential, HSE06's valence-band top lies 0.71 eV below r²SCAN's, and its conduction-band bottom 0.43 eV above r²SCAN's, whose gap is 4.02 eV with the supercell's settings. Unless it is said below, a deep level stays put while those edges move, so its depth changes by that edge's shift.", "The defect's levels aren't settled, since the perfect crystal itself gains by the distortion that the defect sets off.", "What follows is what came out all the same, and none of it is settled. Started from the distortion around one of the defect's states, the perfect supercell falls by 0.75 eV in PBEsol, and each state's energy may hold a gain of that kind. As the Fermi level rises through the gap, the defect's charge goes from +2 to +1, then 0. (+2/+1) lies 3.50 eV above the valence-band top and 1.66 eV below the conduction-band bottom. (+1/0) lies 3.75 eV above the valence-band top and 1.42 eV below the conduction-band bottom.", "At a charge of +2, its 2 nearest Nb (at first 1.99 Å away) move about 0.4 Å outwards, and its nearest Ca (at first 2.40 Å away) moves about 0.2 Å outwards. At a charge of +1, with one unpaired electron and 81% of the atoms' spin on two Nb, its 2 nearest Nb (at first 1.99 Å away) move about 0.4 Å outwards, and its nearest Ca (at first 2.40 Å away) moves about 0.2 Å outwards. At a charge of 0, its 2 nearest Nb (at first 1.99 Å away) move by up to 0.2 Å outwards, and its nearest Ca (at first 2.40 Å away) moves about 0.1 Å outwards.", "Formation energy, not settled: −0.66 eV with the Fermi level in mid-gap (−5.83 eV at the valence-band top and 1.42 eV at the conduction-band bottom), under the conditions of growth that favour the defect most, with a chemical potential, counted from the element at 0 K, of −3.65 eV for O, in equilibrium with solid CaNb₄O₁₁ (structure by analogy) and solid CaNb₄O₈ from the Materials Project. Under the conditions that favour it least, it costs 2.55 eV more. Where the energy is below zero, the defect would form until it had moved the Fermi level. These energies put the crystal 13 meV per atom above its competing phases of other formulas, which is within the functional's error, so it is taken as level with them, which narrows the chemical potentials' range or fixes them.", "At a charge of +1 the defect can capture a hole from the valence-band top, which frees 3.50 eV. Its luminescence isn't settled, since its levels aren't, so these numbers are only for information. The atoms then move, by 7.2 amu^½ Å in mass-weighted distance, and give 0.88 eV to phonons, so the emission peaks at 2.62 eV. Of that relaxation, 0.43 eV is the correction for the cell's size, mostly for the ions' polarisation beyond it. The motion and its forces are only those within the cell. By the forces that set off that motion, the phonons' mean energy is 88 meV, and so the Huang–Rhys factor is 9.9. That makes the band 0.65 eV wide at half its height in the cold, and 0.68 eV at 300 K. The two states' parabolas cross 2.0 eV up, which is the classical barrier to capture without light. Any error in HSE06's gap passes into these energies.", "No run was made at a negative charge, since the search stops where PBEsol shows no level of the defect's own for more electrons, so such a state isn't ruled out.", "The remaining notes are on the crystal's structure and ground state.", "The crystal lies 47 meV per atom above another structure of this formula, a measured one (COD 9000191) in space group Pbcn."]}, "run_times": {"this_property": ["Our DFT code, r²SCAN single point (9 atoms, 96 k-points): 7 s on 4 vCPUs (Intel Xeon).", "Our DFT code, HSE06 single point (9 atoms, 4×4×4 k-mesh): 9 s on 16 vCPUs (Intel Xeon).", "Our DFT code, r²SCAN single point with band energies (9 atoms, 150 k-points, bands at 4 k-points): 8 s on 4 vCPUs (Intel Xeon).", "Our DFT code, r²SCAN DFPT Γ-point phonons, permittivity and Born charges with their ground state (9 atoms, 96 k-points, further k-points of its own for the field's response): 15 s on 16 vCPUs (AMD EPYC).", "pydefect, finite-size charge corrections, 8 runs: 2 to 5 s each on 4 vCPUs, summing to 23 s.", "Its runs, timed or not, include those on the perfect crystal, and any on an element, but not those behind its hull of competing phases."]}}